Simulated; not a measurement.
{"series": "recombinative desorption, as the cover of the other sites changes (reaction: Cl* + H* → HCl(g); crystal: Si₀.₅Ge₀.₅; face: (001)-2×1; at the two atoms of one dimer (Si–Cl and Si–H))", "what_changes": "the cover of the other sites", "about": "These values are gathered from the members' own records, and the series may have further members that aren't given here. A pair of members is compared in the methods that have both. The methods disagree on it if two put it in opposite orders, each by more than any stated margin, and it's otherwise too close to tell if one is within that margin. Signs are counted likewise. A percentage is null where the mean size is within the margin. Agreement between methods doesn't show that they're right.", "quantities": [{"quantity": "the largest rise on the whole way from the reactants to the products, any desorption included, in eV", "methods_and_checks": ["Plane-wave PAW DFT on slabs in the DFT code, with no zero-point terms. A learned potential proposed the structures, r²SCAN+rVV10 converged them, and any other method is a single point on those. This sort of step missed our check against measurements. Against 6 measured barriers to the desorption of H₂ from Si, Ge and diamond, and of HCl and HBr from Ge, with zero-point terms added and the lowest of our mechanisms for each, r²SCAN+rVV10 was off by 0.33 eV on average (15% of their mean size), and too high in 4. On the same structures the error was 0.34 eV (15%) in HSE06-D3(BJ), 0.43 eV (19%) in rev-vdW-DF2, 0.49 eV (21%) in RPBE. Of 8 differences over 0.3 eV between those cases, r²SCAN+rVV10 had the right sign in 8, and was off by 0.63 eV (39%) on average. Most of the references rest on desorption peaks with an assumed prefactor, and are uncertain by about 15%. The largest misses, on diamond, are each for one mechanism. RPBE has no dispersion term, so can put a state that dispersion binds, as it does a large adsorbed molecule, far too high. The methods' agreement is therefore also counted without it."], "members": [{"member": "H", "note": "No saddle was found.", "r²SCAN+rVV10": 3.02, "HSE06-D3(BJ)": 2.96, "rev-vdW-DF2": 2.72, "RPBE": 2.42, "ωB97M-V": 3.15}, {"member": "none", "note": "Its own record lists a doubt.", "r²SCAN+rVV10": 2.86, "HSE06-D3(BJ)": 2.77, "rev-vdW-DF2": 2.55, "RPBE": 2.57}], "agreement": {"margin": 0.03, "all methods but RPBE": {"on_each_member's_sign": {"agree": 2, "disagree": 0}, "on_each_pair's_order": {"agree": 1, "disagree": 0}}, "all methods": {"on_each_member's_sign": {"agree": 2, "disagree": 0}, "on_each_pair's_order": {"agree": 0, "disagree": 1}}, "HSE06-D3(BJ) against r²SCAN+rVV10": {"on_each_member's_sign": {"agree": 2, "disagree": 0}, "on_each_pair's_order": {"agree": 1, "disagree": 0}, "mean_difference": -0.075, "mean_absolute_difference_as_percent_of_the_mean_size": 2.6, "mean_absolute_difference_in_changes_between_members_as_percent_of_their_mean_size": 18.7}, "rev-vdW-DF2 against r²SCAN+rVV10": {"on_each_member's_sign": {"agree": 2, "disagree": 0}, "on_each_pair's_order": {"agree": 1, "disagree": 0}, "mean_difference": -0.305, "mean_absolute_difference_as_percent_of_the_mean_size": 10.4, "mean_absolute_difference_in_changes_between_members_as_percent_of_their_mean_size": 6.3}, "RPBE against r²SCAN+rVV10": {"on_each_member's_sign": {"agree": 2, "disagree": 0}, "on_each_pair's_order": {"agree": 0, "disagree": 1}, "mean_difference": -0.445, "mean_absolute_difference_as_percent_of_the_mean_size": 15.1, "mean_absolute_difference_in_changes_between_members_as_percent_of_their_mean_size": 193.7}}}, {"quantity": "the reaction energy, in eV", "methods_and_checks": ["Plane-wave PAW DFT on slabs in the DFT code, with no zero-point terms. A learned potential proposed the structures, r²SCAN+rVV10 converged them, and any other method is a single point on those. This sort of step missed our check against measurements. Against 6 measured barriers to the desorption of H₂ from Si, Ge and diamond, and of HCl and HBr from Ge, with zero-point terms added and the lowest of our mechanisms for each, r²SCAN+rVV10 was off by 0.33 eV on average (15% of their mean size), and too high in 4. On the same structures the error was 0.34 eV (15%) in HSE06-D3(BJ), 0.43 eV (19%) in rev-vdW-DF2, 0.49 eV (21%) in RPBE. Of 8 differences over 0.3 eV between those cases, r²SCAN+rVV10 had the right sign in 8, and was off by 0.63 eV (39%) on average. Most of the references rest on desorption peaks with an assumed prefactor, and are uncertain by about 15%. The largest misses, on diamond, are each for one mechanism. RPBE has no dispersion term, so can put a state that dispersion binds, as it does a large adsorbed molecule, far too high. The methods' agreement is therefore also counted without it."], "members": [{"member": "H", "r²SCAN+rVV10": 3.02, "HSE06-D3(BJ)": 2.96, "rev-vdW-DF2": 2.72, "RPBE": 2.42, "ωB97M-V": 3.15}, {"member": "none", "note": "Its own record lists a doubt.", "r²SCAN+rVV10": 2.86, "HSE06-D3(BJ)": 2.77, "rev-vdW-DF2": 2.55, "RPBE": 2.24}], "agreement": {"margin": 0.03, "all methods but RPBE": {"on_each_member's_sign": {"agree": 2, "disagree": 0}, "on_each_pair's_order": {"agree": 1, "disagree": 0}}, "all methods": {"on_each_member's_sign": {"agree": 2, "disagree": 0}, "on_each_pair's_order": {"agree": 1, "disagree": 0}}, "HSE06-D3(BJ) against r²SCAN+rVV10": {"on_each_member's_sign": {"agree": 2, "disagree": 0}, "on_each_pair's_order": {"agree": 1, "disagree": 0}, "mean_difference": -0.075, "mean_absolute_difference_as_percent_of_the_mean_size": 2.6, "mean_absolute_difference_in_changes_between_members_as_percent_of_their_mean_size": 18.7}, "rev-vdW-DF2 against r²SCAN+rVV10": {"on_each_member's_sign": {"agree": 2, "disagree": 0}, "on_each_pair's_order": {"agree": 1, "disagree": 0}, "mean_difference": -0.305, "mean_absolute_difference_as_percent_of_the_mean_size": 10.4, "mean_absolute_difference_in_changes_between_members_as_percent_of_their_mean_size": 6.3}, "RPBE against r²SCAN+rVV10": {"on_each_member's_sign": {"agree": 2, "disagree": 0}, "on_each_pair's_order": {"agree": 1, "disagree": 0}, "mean_difference": -0.61, "mean_absolute_difference_as_percent_of_the_mean_size": 20.7, "mean_absolute_difference_in_changes_between_members_as_percent_of_their_mean_size": 12.5}}}]}